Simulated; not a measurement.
{"formula": "YSc2Sn", "space_group": "Cmcm", "property": "plasma frequency and Fermi velocity", "method": {"name": "r²SCAN", "program": "The DFT code and BoltzTraP2 26.3.1", "known_error": "In our tests on 28 metals, its plasma frequencies missed the measured ones by 13% in the median and were mostly too high, most of all in the magnets Fe and FeSn, at 1.7 and 2.6 times the measured."}, "notes": ["BoltzTraP2 interpolated the bands from 384 irreducible k-points. The sums over the Fermi surface are at 300 K, without spin–orbit coupling, averaged over magnetic domains. The plasma frequency is Drude's, unscreened. All electrons are taken to have one mean free path λ, which isn't calculated. Correlations that make electrons heavier are left out.", "These are the figures of the magnetic order that is given, and can change much with that order.", "The remaining notes are on the crystal's structure and ground state.", "r²SCAN can give a metal moments that are too large, or that the real one lacks, and can choose the wrong order."], "structure": {"cell": {"a": 4.401, "b": 21.272, "c": 4.495}, "sites": [["Y", "4c", 0, 0.1898, 0.25], ["Sc", "4c", 0, 0.56, 0.25], ["Sc", "4c", 0, 0.945, 0.25], ["Sn", "4c", 0, 0.3401, 0.25]], "relaxed_in": "r²SCAN", "starting_structure": "a calculated one from the Alexandria database"}, "values": {"plasma_frequency_eV": 1.07, "rms_fermi_velocity_1e5_m_per_s": 1.38, "resistivity_times_mean_free_path_1e-16_ohm_m2": 65.0, "lowest_plasma_frequency_eV": 0.76, "highest_plasma_frequency_eV": 1.43, "resistivity_times_mean_free_path_along_best_axis_1e-16_ohm_m2": 40.2, "resistivity_times_mean_free_path_along_worst_axis_1e-16_ohm_m2": 111}, "ground_state": {"method": "r²SCAN", "program": "dft", "energy_above_hull_meV_per_atom": 23, "magnetic_order": "antiferromagnetic"}, "notes_on_the_results": {"notes": ["The plasma frequency is 1.43 eV along c, 0.91 along a and 0.76 along b, with a root mean square of 1.07. On their own k-mesh, these sums have 0.61 states per eV and atom at the Fermi level.", "The resistivity times λ is 40.2 × 10⁻¹⁶ Ω m² along c, 81.4 along a and 111 along b, with a harmonic mean of 65.0."]}, "run_times": {"this_property": ["r²SCAN single point with band energies, 5 runs (16 atoms, 216 k-points, spin-polarised): from 53 s (bands at 56 k-points) to 2.0 min (bands at 320 k-points) on 16 vCPUs (AMD EPYC), summing to 7.2 min.", "BoltzTraP2, band interpolation and Boltzmann transport, 3 runs (16 atoms): from 4 s (22 bands, 56 irreducible k-points) to 4 s (24 bands, 384 irreducible k-points) on 4 vCPUs (Intel Xeon), summing to 12 s.", "Together these used 1.9 vCPU-hours."]}}